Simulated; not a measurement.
{"formula": "Rb3Pm(BO3)2", "space_group": "P-3m1", "property": "band gap", "method": {"name": "HSE06, without phonons or spin–orbit coupling", "program": "our DFT code", "known_error": "In our tests on crystals other than halides to which it gave 4 to 6 eV, HSE06 missed 14 measured band gaps by 0.4 eV on average, nearly always too narrow, and 28 edges of absorption by as much, either way."}, "notes": ["Real 4f levels can lie within the gap, and absorb light below it.", "The remaining notes are on the crystal's structure and ground state.", "Pm is calculated as trivalent, with its 4f electrons held in the core, so their moment and levels are left out. Its PAW file is pslibrary's, regenerated with an added f projector that was set by agreement with VASP."], "values": {"band_gap_eV": 4.37, "gap_type": "direct", "valence_top_at": "Γ", "conduction_bottom_at": "Γ", "least_direct_gap_eV": 4.37}, "structure": {"cell": {"a": 5.699, "c": 7.133}, "sites": [["Rb", "1a", 0, 0, 0], ["Rb", "2d", "1/3", "2/3", 0.2481], ["Pm", "1b", 0, 0, 0.5], ["B", "2d", "1/3", "2/3", 0.6965], ["O", "6i", 0.1928, 0.8072, 0.6961]], "relaxed_in": "r²SCAN", "starting_structure": "a calculated one from the Alexandria database"}, "ground_state": {"method": "r²SCAN", "program": "our DFT code", "energy_above_hull_meV_per_atom": 0, "band_gap_eV": 3.32, "magnetic_order_without_4f_moments": "none"}, "run_times": {"this_property": ["Our DFT code, HSE06 single point with band energies (12 atoms, 36 k-points, bands at 2 k-points): 47 s on 16 vCPUs (Intel Xeon)."]}}